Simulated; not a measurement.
{"formula": "Sc2(SeO3)(SeO4)(TeO3)", "space_group": "P2_1/c", "property": "relaxed structure and formation energy", "method": {"name": "r²SCAN", "program": "dft", "known_error": "On oxides and halides in our tests, it missed measured formation enthalpies by 0.07 eV per atom and volumes by 1% on average. Its competing phases and elements may have used any of our builds. Put on one zero, their energies agreed within 0.13 meV per atom in nine of ten, but about one magnetic run in fifty ended in another state."}, "notes": ["The values with spin–orbit coupling rest on a further run, with no atom moved. All the others leave it out.", "The hull is built from a list of measured and predicted phases of these elements, in the same method. Most of those were relaxed by a learned potential and then loosely by DFT, which in a few left the potential's cell as it was.", "In our tests the cohesive energies of 22 transition metals missed by 0.4 eV per atom on average, and a compound carries its elements' errors in proportion.", "A label such as Sc1 counts that element's sites, in the structure's order.", "Our list of phases has no other structure of this formula, so none was compared.", "The gap in r²SCAN is typically 20 to 30% too narrow, by our tests."], "structure": {"cell": {"a": 6.549, "b": 11.065, "c": 12.488, "beta": 100.95}, "sites": [["Sc", "4e", 0.1944, 0.1541, 0.4091], ["Sc", "4e", 0.2506, 0.6979, 0.5308], ["Te", "4e", 0.3265, 0.5225, 0.1712], ["Se", "4e", 0.1256, 0.652, 0.7811], ["Se", "4e", 0.2974, 0.1086, 0.0429], ["O", "4e", 0.0765, 0.1927, 0.0044], ["O", "4e", 0.0665, 0.5246, 0.8356], ["O", "4e", 0.0922, 0.2213, 0.7687], ["O", "4e", 0.1474, 0.6457, 0.0986], ["O", "4e", 0.2432, 0.5206, 0.4725], ["O", "4e", 0.2691, 0.7372, 0.8737], ["O", "4e", 0.2682, 0.6198, 0.689], ["O", "4e", 0.3071, 0.0793, 0.5527], ["O", "4e", 0.4247, 0.189, 0.9573], ["O", "4e", 0.4367, 0.1101, 0.3401]], "relaxed_in": "r²SCAN", "before_relaxation": {"source": "a measured one from the Crystallography Open Database", "space_group": "P2_1/c", "cell": {"a": 6.535, "b": 10.97, "c": 12.559, "beta": 102.7}, "sites": [["Sc", "4e", 0.1964, 0.157, 0.4085], ["Sc", "4e", 0.2599, 0.7045, 0.5344], ["Te", "4e", 0.3248, 0.5243, 0.1645], ["Se", "4e", 0.1323, 0.6501, 0.7805], ["Se", "4e", 0.2941, 0.1062, 0.0467], ["O", "4e", 0.0745, 0.1927, 0.0047], ["O", "4e", 0.0803, 0.517, 0.8239], ["O", "4e", 0.0852, 0.2228, 0.769], ["O", "4e", 0.1361, 0.6402, 0.0944], ["O", "4e", 0.24, 0.5255, 0.4774], ["O", "4e", 0.271, 0.7284, 0.8785], ["O", "4e", 0.2796, 0.6279, 0.6928], ["O", "4e", 0.3073, 0.0793, 0.5547], ["O", "4e", 0.419, 0.1867, 0.9613], ["O", "4e", 0.4608, 0.1191, 0.3532]]}}, "values": {"formation_energy_eV_per_atom": -1.892, "energy_above_hull_meV_per_atom": 21, "cohesive_energy_eV_per_atom": 4.81, "band_gap_eV": 4.28, "gap_is_direct": false, "least_direct_gap_eV": 4.33, "density_g_per_cm3": 4.0, "volume_Å3_per_atom": 14.81, "magnetic_order": "none", "formation_energy_with_spin_orbit_eV_per_atom": -1.887, "band_gap_with_spin_orbit_eV": 4.27, "least_direct_gap_with_spin_orbit_eV": 4.33, "dimensions_of_bonding": 3, "is_polar": false, "nearest_neighbours_Å": {"Se–O": 1.63, "Te–O": 1.84, "Sc–O": 1.99}, "neighbours": {"Sc1": "7 O at 1.99 to 2.30 Å [distorted ScO₇ pentagonal bipyramid]", "Sc2": "6 O at 2.09 to 2.14 Å [ScO₆ octahedron, angles 73 to 114°]", "Te": "3 O (1 at 1.84, 1 at 1.86 and 1 at 1.91 Å) [TeO₃ trigonal pyramid]", "Se1": "4 O (1 at 1.63, 2 at 1.64 and 1 at 1.65 Å) [SeO₄ tetrahedron, angles 107 to 114°]", "Se2": "3 O (1 at 1.68, 1 at 1.71 and 1 at 1.72 Å) [SeO₃ trigonal pyramid]", "O1 and O9": "1 Se at 1.71 to 1.72 Å and 2 Sc at 2.10 to 2.30 Å", "O2, O3, O5, O6 and O7": "1 Se at 1.63 to 1.68 Å and 1 Sc at 2.09 to 2.27 Å (Se–O–Sc 128 to 145°)", "O4": "1 Te at 1.91 Å and 2 Sc at 2.09 and 2.22 Å", "O8 and O10": "1 Te at 1.84 to 1.86 Å and 1 Sc at 1.99 to 2.00 Å (Te–O–Sc 154 to 159°)"}, "shortest_distances_of_other_pairs_Å": {"Sc–Sc": 3.55}, "lowest_mixture_of_other_formulas": [{"formula": "Sc2(SeO3)2(SeO4)", "space_group": "P2_1/c", "share_of_atoms": 0.333, "formation_energy_eV_per_atom": -1.844, "structure_is_from": "the Materials Project"}, {"formula": "Sc2(SeO3)3", "space_group": "P6_3/m", "share_of_atoms": 0.311, "formation_energy_eV_per_atom": -1.937, "structure_is_from": "the Materials Project"}, {"formula": "Sc2TeO6", "space_group": "P321", "share_of_atoms": 0.2, "formation_energy_eV_per_atom": -2.696, "structure_is_from": "the Materials Project"}, {"formula": "Te2O5", "space_group": "P2_1", "share_of_atoms": 0.156, "formation_energy_eV_per_atom": -1.001, "structure_is_from": "the Materials Project"}], "energy_above_that_mixture_meV_per_atom": 21}, "measured": ["Measured at 298 K: a = 6.535 Å, b = 10.970 Å, c = 12.559 Å and β = 102.70° (Song et al., Inorganic Chemistry, 2014; COD 4338817). The relaxed volume is 1.2% larger. In the measured cell, the relaxed fractional coordinates put every atom within 0.23 Å of its measured place. One Te atom's 3 nearest O in the measured crystal lie at a mean of 1.81 Å, and in the relaxed one the same atoms lie at a mean of 1.87 Å. Either the calculation or the measurement may be at fault, since published coordinates are often much less sure than the cell.", "Measured: volume 14.64 Å³/atom (298 K, diffraction)."], "notes_on_the_results": {"notes": ["DFT reaches this structure both by itself and after a learned potential has taken the relaxation's first steps. No distortion of lower symmetry was looked for, except any that an order of spins or orbitals brings, so the crystal may be unstable against one.", "Through its 7 O, Sc1 shares edges with 1 Sc and 1 Se, and corners with 1 Sc, 3 Te and 2 Se. Through its 6 O, Sc2 shares an edge with 1 Sc, and corners with 1 Sc (Sc–O–Sc 126°), 1 Te and 5 Se. Through its 3 O, Te shares corners with 4 Sc. Through its 4 O, Se1 shares corners with 4 Sc. Through its 3 O, Se2 shares an edge with 1 Sc, and corners with 3 Sc.", "The formation energy is relative to hcp Sc (ferromagnetic in r²SCAN, unlike the real metal; the moments lower that metal by about 40 meV per Sc atom), trigonal Te, trigonal Se and O₂ molecules.", "The relaxed crystal is itself among the listed phases, one from the Materials Project, and the Materials Project or the COD lists a sample in its space group.", "No moments survive from a start with parallel spins.", "The band gap is indirect, from a point near k = (0.25, 0, 0.11) to the zone-boundary point k = (0.5, 0.5, −0.5). The least direct gap lies at a point near k = (0.37, 0.06, 0.17). Here k is in the reciprocal axes of the conventional cell."]}, "run_times": {"relaxation_and_ground_state": ["The learned potential PET-MAD, first guess at the structure, which DFT may not use (60 atoms): 25 s on 4 vCPUs (Intel Xeon).", "r²SCAN single point, 4 runs (60 atoms): from 14 s (12 k-points) to 56 s (54 k-points) on 16 vCPUs (AMD EPYC), summing to 2.3 min.", "r²SCAN relaxation, 2 runs (60 atoms, 12 k-points): 36 s (9 steps) and 41 s (8 steps) on 16 vCPUs (AMD EPYC).", "r²SCAN single point with band energies, 2 runs (60 atoms, 12 k-points): 71 s (bands at 61 k-points) and 73 s (bands at 60 k-points) on 16 vCPUs (AMD EPYC).", "r²SCAN+SOC single point with band energies (60 atoms, 12 k-points, bands at 14 k-points): 1.7 min on 16 vCPUs (AMD EPYC).", "Together these used 2.1 vCPU-hours."]}}